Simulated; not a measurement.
{"formula": "C7H8CdN4O5S", "space_group": "P2_1", "property": "Bader charges", "method": {"name": "r²SCAN+rVV10, with Bader's analysis of the density", "program": "our DFT code", "known_error": "In our tests on over 100 crystals, our DFT code's and VASP's mean charges of an element differed by 0.01 e in the median, and by about 0.3 e at most, in perchlorates, where our DFT code's match a calculation with all the electrons."}, "notes": ["Sites are numbered by element in the order of the structure's list, and are given only where an element's atoms differ by 0.05 e or more.", "A Bader charge is not an oxidation state: in a salt it's usually smaller, and in an alloy it also counts how the atoms share the space.", "Our own script averages the atoms' charges, and gives any maximum of the density on a bond between two like atoms of a non-metal or metalloid to those atoms.", "The remaining notes are on the crystal's structure and ground state.", "The gap in r²SCAN+rVV10 is typically 20 to 30% too narrow, by our tests."], "caution": "The crystal's structure or ground state is in some doubt; see the notes after the results.", "structure": {"cell": {"a": 5.376, "b": 18.175, "c": 5.497, "beta": 104.32}, "sites": [["Cd", "2a", 0.1347, -0.0016, 0.1975], ["C", "2a", 0.0936, 0.3581, 0.5416], ["C", "2a", 0.093, 0.1696, 0.2964], ["C", "2a", 0.1325, 0.2451, 0.2965], ["C", "2a", 0.1829, 0.7719, 0.4512], ["C", "2a", 0.2776, 0.2751, 0.144], ["C", "2a", 0.3291, 0.1522, 0.0043], ["C", "2a", 0.3789, 0.2271, -0.0028], ["O", "2a", -0.0083, 0.0289, 0.5534], ["O", "2a", 0.2321, 0.503, 0.1258], ["O", "2a", 0.3404, 0.6124, 0.3874], ["O", "2a", 0.3131, 0.945, 0.9015], ["O", "2a", 0.4522, 0.4898, 0.5605], ["N", "2a", 0.0229, 0.2894, 0.4543], ["N", "2a", 0.0608, 0.8808, 0.3232], ["N", "2a", 0.1878, 0.1243, 0.1514], ["N", "2a", 0.2374, 0.8263, 0.3186], ["H", "2a", -0.0136, 0.1446, 0.4181], ["H", "2a", 0.2562, 0.3884, 0.5109], ["H", "2a", 0.3123, 0.3338, 0.1395], ["H", "2a", 0.2794, 0.7194, 0.4796], ["H", "2a", 0.2083, 0.9686, 0.7504], ["H", "2a", 0.4059, 0.1141, 0.8901], ["H", "2a", 0.4972, 0.2482, 0.8793], ["H", "2a", 0.5126, 0.4632, 0.0892], ["S", "2a", 0.2626, 0.5356, 0.3826]], "relaxed_in": "r²SCAN+rVV10", "starting_structure": "a measured one from the Crystallography Open Database"}, "values": {"mean_charges_e": {"Cd": 1.4, "C": 0.51, "O": -1.38, "N": -1.07, "H": 0.27, "S": 4.06}, "charges_of_unlike_sites_e": {"C1": 1.06, "C2": 0.59, "C3": 0.35, "C4": 1.03, "C5": 0.0, "C6": 0.54, "C7": -0.02, "O1": -1.42, "O2": -1.41, "O3": -1.43, "O4": -1.24, "O5": -1.42, "N1": -1.39, "N2": -0.82, "N3": -1.32, "N4": -0.76, "H1": 0.14, "H2": 0.22, "H3": 0.11, "H4": 0.2, "H5": 0.62, "H6": 0.13, "H7": 0.11, "H8": 0.64}, "mean_basin_volumes_Å3": {"Cd": 14.9, "C": 9.8, "O": 16.6, "N": 13.5, "H": 4.4, "S": 3.6}}, "ground_state": {"method": "r²SCAN+rVV10", "program": "our DFT code", "energy_above_hull_meV_per_atom": 221, "magnetic_order": "none"}, "notes_on_the_results": {"notes": ["The remaining notes are on the crystal's structure and ground state.", "The crystal's relaxation moved far from the starting structure."]}, "run_times": {"this_property": ["Our DFT code, r²SCAN+rVV10 single point with Bader charges (52 atoms, 70 k-points): 44 s on 16 vCPUs (AMD EPYC)."]}}